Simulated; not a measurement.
{"formula": "Fr2In4O7", "space_group": "P-31m", "property": "electric field gradients and quadrupole couplings", "method": {"name": "r²SCAN", "program": "dft", "known_error": "In our tests on 74 crystals, 83 quadrupole couplings of various elements lay typically 10% from the measured ones, and within 25% four times in five, though small ones can be far off."}, "notes": ["The gradients are for atoms at rest. Vzz is the tensor's principal value of largest size. A coupling is the size of eQVzz/h, for the isotope's tabulated quadrupole moment Q (Stone, IAEA, INDC(NDS)-0833, 2021). A site's number counts its element's sites in the structure's order.", "Spin–orbit coupling is left out, which can move the gradients at and beside In. In our tests it moved some heavy elements' by next to nothing, and Bi's in Bi₂Se₃ by over half.", "We haven't compared a gradient at Fr with measurement, so the known error doesn't cover it.", "The remaining notes are on the crystal's structure and ground state.", "Nearly all the compounds of Fr from which the hull is built are copies of like elements' compounds, so a missing competing phase is likelier than usual.", "The gap of an oxide of Zn, Cd, In or tetravalent Sn in r²SCAN is often half the real one."], "caution": "Some of these results are doubtful; see the notes after them.", "structure": {"cell": {"a": 5.785, "c": 7.503}, "sites": [["Fr", "2c", "1/3", "2/3", 0], ["In", "2d", "1/3", "2/3", 0.5], ["In", "2e", 0, 0, 0.2774], ["O", "1a", 0, 0, 0], ["O", "6k", 0.3504, 0, 0.3445]], "relaxed_in": "r²SCAN", "starting_structure": "a guess, made by putting other elements into another crystal's structure, with its cell estimated from like compounds, by learned potentials and a fit to DFT's volumes"}, "values": {"sites": {"Fr": {"Vzz_1e21_V_per_m2": -17.9, "asymmetry": 0.0}, "In1": {"Vzz_1e21_V_per_m2": 4.67, "asymmetry": 0.0, "Vzz_axis": "along c", "isotope": "115In", "quadrupole_coupling_size_MHz": 87.2, "highest_NQR_line_MHz": 14.5}, "In2": {"Vzz_1e21_V_per_m2": 3.87, "asymmetry": 0.0, "Vzz_axis": "along c (towards a neighbouring O)", "isotope": "115In", "quadrupole_coupling_size_MHz": 72.2, "highest_NQR_line_MHz": 12.0}, "O1": {"Vzz_1e21_V_per_m2": 10.5, "asymmetry": 0.0, "isotope": "17O", "quadrupole_coupling_size_MHz": 6.49, "highest_NQR_line_MHz": 1.95}, "O2": {"Vzz_1e21_V_per_m2": -6.5, "asymmetry": 0.93, "isotope": "17O", "quadrupole_coupling_size_MHz": 4.03, "highest_NQR_line_MHz": 1.08}}}, "ground_state": {"method": "r²SCAN", "program": "dft", "energy_above_hull_meV_per_atom": 48, "magnetic_order": "none"}, "notes_on_the_results": {"notes": ["By Löwdin's projections, In1's p orbital along the axis of Vzz holds 0.41 electrons, and the two across it 0.39 each on average; In2's p orbital along the axis of Vzz holds 0.41 electrons, and the two across it 0.42 each on average. These counts move charge from anions to cations, so they compare only between sites with like neighbours, and to about 0.03 electron. In our tests an imbalance of under 0.2 electron followed the gradient poorly.", "Where the asymmetry is near 1, Vzz's sign and axis say little."]}, "run_times": {"this_property": ["r²SCAN single point with electric field gradients (13 atoms, 245 k-points): 24 s on 4 vCPUs (Intel Xeon).", "r²SCAN single point (13 atoms, 245 k-points): 31 s on 4 vCPUs (Intel Xeon).", "Together these used 3.7 vCPU-minutes."]}}